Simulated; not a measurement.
{"formula": "Gd2Ir2Be", "space_group": "Immm", "property": "electric field gradients and quadrupole couplings", "method": {"name": "r²SCAN", "program": "dft", "known_error": "These runs use the DFT code's usual PAW data, as the ground state did."}, "notes": ["The gradients are for atoms at rest. Vzz is the tensor's principal value of largest size. A coupling is the size of eQVzz/h, for the isotope's tabulated quadrupole moment Q (Stone, IAEA, INDC(NDS)-0833, 2021).", "Spin–orbit coupling is left out, which can move the gradients at and beside Gd and Ir. In our tests it moved some heavy elements' by next to nothing, and Bi's in Bi₂Se₃ by over half.", "The gradient at Gd is less sure than the known error says: in our tests on three metals, Gd's was 0.4 to 1.6 times the measured one.", "The gradients are those of the magnetic state, whose order, uneven filling of the orbitals or slight distortion can give a site a gradient or an asymmetry that the structure's symmetry forbids. Where it makes a site's atoms differ, the largest is given. An NQR line leaves out the hyperfine field of that order, which would split it.", "The remaining notes are on the crystal's structure and ground state.", "r²SCAN can choose the wrong magnetic order in a metal."], "caution": "Some of these results are doubtful; see the notes after them.", "structure": {"cell": {"a": 3.784, "b": 5.803, "c": 8.691}, "sites": [["Gd", "4i", 0, 0, 0.3048], ["Ir", "4g", 0, 0.2436, 0], ["Be", "2b", 0, 0.5, 0.5]], "relaxed_in": "r²SCAN", "starting_structure": "a guess, made by putting other elements into another crystal's structure, and relaxing or resizing it with learned potentials"}, "values": {"sites": {"Gd": {"Vzz_1e21_V_per_m2": -14.0, "asymmetry": 0.46, "isotope": "155Gd", "quadrupole_coupling_size_MHz": 429, "highest_NQR_line_MHz": 222}, "Ir": {"Vzz_1e21_V_per_m2": -40.4, "asymmetry": 0.51, "Vzz_axis": "along b", "isotope": "191Ir", "quadrupole_coupling_size_MHz": 798, "highest_NQR_line_MHz": 416}, "Be": {"Vzz_1e21_V_per_m2": 0.69, "asymmetry": 0.42, "isotope": "9Be", "quadrupole_coupling_size_MHz": 0.886, "highest_NQR_line_MHz": 0.456}}}, "ground_state": {"method": "r²SCAN", "program": "dft", "energy_above_hull_meV_per_atom": 0, "magnetic_order": "ferromagnetic"}, "notes_on_the_results": {"notes": ["By Löwdin's projections in the DFT code, Ir's d orbitals hold 8.07 electrons, and dxy + dx²−y² − (dxz + dyz)/2 − dz² is +0.12, with z along the axis of Vzz. These counts move charge from anions to cations, so they compare only between sites with like neighbours, and to about 0.03 electron. A positive imbalance makes Vzz more positive, but uneven p orbitals, which aren't counted, often outweigh it.", "The gradient at Ir is less sure than the known error says.", "At Gd and Be, a coarser mesh of k-points may change the gradient by up to a quarter, or by 0.04 × 10²¹ V/m² where it is small."]}, "run_times": {"this_property": ["r²SCAN single point with electric field gradients (5 atoms, 4,608 k-points, spin-polarised): 73 s on 16 vCPUs (Intel Xeon).", "r²SCAN single point with electric field gradients on a coarser k-mesh as a check (5 atoms, 1,944 k-points, spin-polarised): 75 s on 4 vCPUs (Intel Xeon).", "r²SCAN single point (5 atoms, 1,152 k-points, spin-polarised): 47 s on 4 vCPUs (AMD EPYC).", "Together these used 28 vCPU-minutes."]}}